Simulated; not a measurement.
{"formula": "PrY3S6", "space_group": "P2_1/m", "property": "Bader charges", "method": {"name": "r²SCAN, with Bader's analysis of the density", "program": "our DFT code", "known_error": "In our tests on ten compounds of lanthanides with 4f in the core, our DFT code's charge on the lanthanide was 0.03 to 0.08 e higher than VASP's, and no other element's differed by more."}, "notes": ["Sites are numbered by element in the order of the structure's list, and are given only where an element's atoms differ by 0.05 e or more.", "A Bader charge is not an oxidation state: in a salt it's usually smaller, and in an alloy it also counts how the atoms share the space.", "Our own script averages the atoms' charges, and gives any maximum of the density on a bond between two like atoms of a non-metal or metalloid to those atoms.", "The remaining notes are on the crystal's structure and ground state.", "Pr is calculated as trivalent, with its 4f electrons held in the core, so their moment and levels are left out. Its PAW file is pslibrary's, regenerated with an added f projector that was set by agreement with VASP.", "The gap in r²SCAN is typically 20 to 30% too narrow, by our tests."], "structure": {"cell": {"a": 11.1, "b": 4.003, "c": 11.376, "beta": 108.72}, "sites": [["Pr", "2e", 0.0493, 0.25, 0.1947], ["Y", "2e", 0.1616, 0.25, 0.5867], ["Y", "2e", 0.441, 0.25, 0.3325], ["Y", "2e", 0.6803, 0.25, 0.0023], ["S", "2e", 0.118, 0.25, 0.963], ["S", "2e", 0.3951, 0.25, 0.5587], ["S", "2e", 0.4774, 0.25, 0.1114], ["S", "2e", 0.7348, 0.25, 0.7722], ["S", "2e", 0.8037, 0.25, 0.2515], ["S", "2e", 0.9181, 0.25, 0.5937]], "relaxed_in": "r²SCAN", "starting_structure": "a calculated one from the Materials Project"}, "values": {"mean_charges_e": {"Pr": 1.98, "Y": 2.04, "S": -1.35}, "charges_of_unlike_sites_e": {"S1": -1.33, "S2": -1.38, "S3": -1.34, "S4": -1.36, "S5": -1.33, "S6": -1.37}, "mean_basin_volumes_Å3": {"Pr": 19.5, "Y": 14.5, "S": 29.4}}, "ground_state": {"method": "r²SCAN", "program": "our DFT code", "energy_above_hull_meV_per_atom": 0, "magnetic_order_without_4f_moments": "none"}, "run_times": {"this_property": ["Our DFT code, r²SCAN single point with Bader charges (20 atoms, 84 k-points): 13 s on 16 vCPUs (Intel Xeon)."]}}